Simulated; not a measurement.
{"series": "Asymmetric high-angle grain boundaries in TiAl (L10)", "what_changes": "the misorientation and the plane, drawn at random from those that fit a small cell, and not from a real film's", "about": "These values are gathered from the members' own records, and the series may have further members that aren't given here. A pair of members is compared in the methods that have both. The methods disagree on it if two put it in opposite orders, each by more than any stated margin, and it's otherwise too close to tell if one is within that margin. Signs are counted likewise. A percentage is null where the mean size is within the margin. Agreement between methods doesn't show that they're right.", "quantities": [{"quantity": "the specific resistance at 300 K, in fΩ m²", "methods_and_checks": ["Plane-wave DFT, of one flat boundary in a small repeat, which r²SCAN relaxed from learned potentials' proposals. A resistance is from the Landauer transmission, and leaves out the perfect crystals' ballistic one. We found no usable measurement of the resistance of a boundary or fault in such a compound. On elemental metals' clean boundaries this method missed its lab check, as in earlier studies, since real polycrystals resisted up to several times as much. These energies haven't been compared with measurements."], "members": [{"member": "asymmetric 37° boundary (-3 1 5)/(7 -3 -8)", "note": "On the relaxation's coarser mesh, r²SCAN's energy is 3% higher. Moments lower the cell by 0.53 eV in r²SCAN (with up to 0.8 μB). Not every method gains by them, so they may be a functional's error. The energy takes that state, unrelaxed, but the structure and the resistance are those of the higher state without spin. In r²SCAN, for the cell, the program warned of lost moment.", "r²SCAN": 1.7, "PBEsol": 1.64, "LAK": 1.74}, {"member": "asymmetric 40° boundary (8 -5 2)/(1 -3 1)", "note": "On the relaxation's coarser mesh, r²SCAN's energy is 7% higher. In r²SCAN another form, within 0.03 J/m² of this one, resists 7% more. Moments lower the cell by 0.89 eV in r²SCAN (with up to 1.0 μB). Not every method gains by them, so they may be a functional's error. The energy takes that state, unrelaxed, but the structure and the resistance are those of the higher state without spin. In r²SCAN, for the cell, the program warned of lost moment. In r²SCAN, for the cell, the program warned of saddle point.", "r²SCAN": 1.75, "PBEsol": 1.68, "LAK": 1.79}, {"member": "asymmetric 69° boundary (-3 -7 5)/(3 -1 11)", "note": "On the relaxation's coarser mesh, r²SCAN's energy is 6% higher. Moments lower the cell by 0.70 eV in r²SCAN (with up to 0.9 μB) and 0.02 eV in RPBE (with up to 0.5 μB). Not every method gains by them, so they may be a functional's error. The energy takes that state, unrelaxed, but the structure and the resistance are those of the higher state without spin. In r²SCAN, for the cell, the program warned of changed order. In r²SCAN, for the cell, the program warned of lost moment.", "r²SCAN": 1.86, "PBEsol": 1.78, "LAK": 1.88}, {"member": "asymmetric 74° boundary (-2 -8 5)/(6 -2 9)", "note": "Fewer than two of the independent searches ended on a form that r²SCAN puts within 0.03 J/m² of this one, so a lower one may well exist. On the relaxation's coarser mesh, r²SCAN's energy is 5% higher. In r²SCAN another form, within 0.04 J/m² of this one, resists 6% less. Moments lower the cell by 0.45 eV in r²SCAN (with up to 0.9 μB). Not every method gains by them, so they may be a functional's error. The energy takes that state, unrelaxed, but the structure and the resistance are those of the higher state without spin.", "r²SCAN": 1.35, "PBEsol": 1.32, "LAK": 1.38}, {"member": "asymmetric 75° boundary (1 -4 2)/(-1 0 6)", "note": "On the relaxation's coarser mesh, r²SCAN's energy is 4% higher. In r²SCAN another form, within 0.02 J/m² of this one, resists 11% less. Moments lower the cell by 0.80 eV in r²SCAN (with up to 1.0 μB). Not every method gains by them, so they may be a functional's error. The energy takes that state, unrelaxed, but the structure and the resistance are those of the higher state without spin. In r²SCAN, for the cell, the program warned of lost moment.", "r²SCAN": 2.31, "PBEsol": 2.23, "LAK": 2.35}, {"member": "asymmetric 81° boundary (5 -2 2)/(-9 5 -6)", "note": "On the relaxation's coarser mesh, r²SCAN's energy is 5% higher. Moments lower the cell by 0.76 eV in r²SCAN (with up to 0.8 μB). Not every method gains by them, so they may be a functional's error. The energy takes that state, unrelaxed, but the structure and the resistance are those of the higher state without spin.", "r²SCAN": 1.54, "PBEsol": 1.48, "LAK": 1.58}, {"member": "asymmetric 87° boundary (1 -1 4)/(-1 1 -1)", "note": "On the relaxation's coarser mesh, r²SCAN's energy is 4% higher. In r²SCAN another form, within 0.01 J/m² of this one, resists 9% more. Moments lower the cell by 0.59 eV in r²SCAN (with up to 0.9 μB). Not every method gains by them, so they may be a functional's error. The energy takes that state, unrelaxed, but the structure and the resistance are those of the higher state without spin. In r²SCAN, for the cell, the program warned of unfinished search.", "r²SCAN": 1.76, "PBEsol": 1.69, "LAK": 1.78}], "agreement": {"margin": 0.07, "all methods": {"on_each_member's_sign": {"agree": 7, "disagree": 0}, "on_each_pair's_order": {"agree": 18, "disagree": 0, "too_close_to_tell": 3}}, "PBEsol against r²SCAN": {"on_each_member's_sign": {"agree": 7, "disagree": 0}, "on_each_pair's_order": {"agree": 18, "disagree": 0, "too_close_to_tell": 3}, "mean_difference": -0.0643, "mean_absolute_difference_as_percent_of_the_mean_size": 3.7, "mean_absolute_difference_in_changes_between_members_as_percent_of_their_mean_size": 5.6}, "LAK against r²SCAN": {"on_each_member's_sign": {"agree": 7, "disagree": 0}, "on_each_pair's_order": {"agree": 18, "disagree": 0, "too_close_to_tell": 3}, "mean_difference": 0.0329, "mean_absolute_difference_as_percent_of_the_mean_size": 1.9, "mean_absolute_difference_in_changes_between_members_as_percent_of_their_mean_size": 3.1}}}, {"quantity": "the energy, in J/m²", "methods_and_checks": ["Plane-wave DFT, of one flat boundary in a small repeat, which r²SCAN relaxed from learned potentials' proposals. A resistance is from the Landauer transmission, and leaves out the perfect crystals' ballistic one. We found no usable measurement of the resistance of a boundary or fault in such a compound. On elemental metals' clean boundaries this method missed its lab check, as in earlier studies, since real polycrystals resisted up to several times as much. These energies haven't been compared with measurements."], "members": [{"member": "asymmetric 37° boundary (-3 1 5)/(7 -3 -8)", "note": "On the relaxation's coarser mesh, r²SCAN's energy is 3% higher. Moments lower the cell by 0.53 eV in r²SCAN (with up to 0.8 μB). Not every method gains by them, so they may be a functional's error. The energy takes that state, unrelaxed, but the structure and the resistance are those of the higher state without spin. In r²SCAN, for the cell, the program warned of lost moment.", "r²SCAN": 1.34, "PBEsol": 1.3, "RPBE": 1.18}, {"member": "asymmetric 40° boundary (8 -5 2)/(1 -3 1)", "note": "On the relaxation's coarser mesh, r²SCAN's energy is 7% higher. In r²SCAN another form, within 0.03 J/m² of this one, resists 7% more. Moments lower the cell by 0.89 eV in r²SCAN (with up to 1.0 μB). Not every method gains by them, so they may be a functional's error. The energy takes that state, unrelaxed, but the structure and the resistance are those of the higher state without spin. In r²SCAN, for the cell, the program warned of lost moment. In r²SCAN, for the cell, the program warned of saddle point.", "r²SCAN": 1.1, "PBEsol": 1.13, "RPBE": 1.0}, {"member": "asymmetric 69° boundary (-3 -7 5)/(3 -1 11)", "note": "On the relaxation's coarser mesh, r²SCAN's energy is 6% higher. Moments lower the cell by 0.70 eV in r²SCAN (with up to 0.9 μB) and 0.02 eV in RPBE (with up to 0.5 μB). Not every method gains by them, so they may be a functional's error. The energy takes that state, unrelaxed, but the structure and the resistance are those of the higher state without spin. In r²SCAN, for the cell, the program warned of changed order. In r²SCAN, for the cell, the program warned of lost moment.", "r²SCAN": 1.25, "PBEsol": 1.23, "RPBE": 1.12}, {"member": "asymmetric 74° boundary (-2 -8 5)/(6 -2 9)", "note": "Fewer than two of the independent searches ended on a form that r²SCAN puts within 0.03 J/m² of this one, so a lower one may well exist. On the relaxation's coarser mesh, r²SCAN's energy is 5% higher. In r²SCAN another form, within 0.04 J/m² of this one, resists 6% less. Moments lower the cell by 0.45 eV in r²SCAN (with up to 0.9 μB). Not every method gains by them, so they may be a functional's error. The energy takes that state, unrelaxed, but the structure and the resistance are those of the higher state without spin.", "r²SCAN": 0.82, "PBEsol": 0.8, "RPBE": 0.74}, {"member": "asymmetric 75° boundary (1 -4 2)/(-1 0 6)", "note": "On the relaxation's coarser mesh, r²SCAN's energy is 4% higher. In r²SCAN another form, within 0.02 J/m² of this one, resists 11% less. Moments lower the cell by 0.80 eV in r²SCAN (with up to 1.0 μB). Not every method gains by them, so they may be a functional's error. The energy takes that state, unrelaxed, but the structure and the resistance are those of the higher state without spin. In r²SCAN, for the cell, the program warned of lost moment.", "r²SCAN": 1.33, "PBEsol": 1.3, "RPBE": 1.16}, {"member": "asymmetric 81° boundary (5 -2 2)/(-9 5 -6)", "note": "On the relaxation's coarser mesh, r²SCAN's energy is 5% higher. Moments lower the cell by 0.76 eV in r²SCAN (with up to 0.8 μB). Not every method gains by them, so they may be a functional's error. The energy takes that state, unrelaxed, but the structure and the resistance are those of the higher state without spin.", "r²SCAN": 1.07, "PBEsol": 1.05, "RPBE": 0.96}, {"member": "asymmetric 87° boundary (1 -1 4)/(-1 1 -1)", "note": "On the relaxation's coarser mesh, r²SCAN's energy is 4% higher. In r²SCAN another form, within 0.01 J/m² of this one, resists 9% more. Moments lower the cell by 0.59 eV in r²SCAN (with up to 0.9 μB). Not every method gains by them, so they may be a functional's error. The energy takes that state, unrelaxed, but the structure and the resistance are those of the higher state without spin. In r²SCAN, for the cell, the program warned of unfinished search.", "r²SCAN": 1.29, "PBEsol": 1.28, "RPBE": 1.16}], "agreement": {"margin": 0.03, "all methods": {"on_each_member's_sign": {"agree": 7, "disagree": 0}, "on_each_pair's_order": {"agree": 17, "disagree": 0, "too_close_to_tell": 4}}, "PBEsol against r²SCAN": {"on_each_member's_sign": {"agree": 7, "disagree": 0}, "on_each_pair's_order": {"agree": 17, "disagree": 0, "too_close_to_tell": 4}, "mean_difference": -0.0157, "mean_absolute_difference_as_percent_of_the_mean_size": 2.1, "mean_absolute_difference_in_changes_between_members_as_percent_of_their_mean_size": 11.0}, "RPBE against r²SCAN": {"on_each_member's_sign": {"agree": 7, "disagree": 0}, "on_each_pair's_order": {"agree": 17, "disagree": 0, "too_close_to_tell": 4}, "mean_difference": -0.126, "mean_absolute_difference_as_percent_of_the_mean_size": 10.7, "mean_absolute_difference_in_changes_between_members_as_percent_of_their_mean_size": 18.1}}}]}